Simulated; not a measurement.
{"property": "capture of carriers at a defect's level", "host": "monoclinic HfO₂", "formula": "HfO2", "space_group": "P2_1/c", "defect": "S on a site of O next to Sr on a site of Hf", "symbol": "S_O–Sr_Hf", "level": "(+1/0)", "lies_on": "site 2 of O's 2 kinds (3 Hf at a mean 2.08 Å in the crystal)", "series": ["Capture at the levels of S_O–Sr_Hf in monoclinic HfO₂", "Capture at the (+1/0) level of S_O in monoclinic HfO₂, alone and with a neighbouring defect", "Capture at the (+1/0) level of Sr_Hf in monoclinic HfO₂, alone and with a neighbouring defect"], "method": "Every value is calculated by DFT, and not measured, in our plane-wave PAW DFT code. Each is under its method's name: the screened hybrid HSE06; DD-r²SCAN, which is r²SCAN with a share of 1/ε∞ = 0.22 of unscreened exact exchange; the middle-range hybrid HISS; or plain r²SCAN, whose gap is too narrow. The cell has 144 sites, on r²SCAN's lattice, with one mean-value k-point and smooth cutoffs centred on 510 eV (HSE06 and HISS) and 540 eV (DD-r²SCAN and r²SCAN). Each charge's start came from a search of many sites, shapes and spins in r²SCAN and HSE06, on an earlier build. HSE06 relaxed those starts. To find two states that a downhill path joins, one charge's structure is then given the other charge and relaxed. Each method relaxed both states at those spins, and followed each along the line through the minima, with closed shells kept unpolarised. Lower electronic states were searched for at both minima's structures, and not at the other points. The points take a looser SCF tolerance than the default, which moved a test's energy by under 0.2 meV. Where the carrier leaves its orbital on the defect, the difference of the two curves is extended as a straight line. Levels have Kumagai and Oba's correction (Phys. Rev. B 89, 195205), and count from that method's own band edges. The ions beyond the cell are added, as a second vibration that a point charge displaces, to the relaxation energies, Huang–Rhys factors, light, barriers and cross-sections. Cross-sections follow Alkauskas, Yan and Van de Walle (Phys. Rev. B 90, 075202), on each method's anharmonic curves. All take HSE06's electron–phonon coupling with the bands within 26 meV of the edge, uncorrected for the cell's charge, and a point charge's Sommerfeld factor at HSE06's harmonic mean mass. That analysis is by our own code. There is no spin–orbit coupling, dispersion term, vibrational entropy or narrowing of the gap by vibrations.", "lab_check": {"result": "This kind missed most of the marks that were set before it was compared with measurements. Only its levels passed. The figures are HSE06's, mostly for Si, Ge and GaN, and no gate oxide or silicon nitride was checked.", "levels": "Passed in HSE06 and DD-r²SCAN, and missed in the other two. 55 of 57 were found, and missed by 0.13 eV on average (10% of the gap), and by up to 0.67. DD-r²SCAN's missed by 0.13, HISS's by 0.18 and r²SCAN's by 0.28. Differences within a host missed by 0.14 eV, which is 90% of their mean size, though those over 0.2 eV had the right sign in 93% of pairs. The only three in oxides (Ga₂O₃ and ZnO) were all about 0.4 eV too shallow (34 to 71% of their depth). HSE06's gaps of GaN and AlN are 8% too narrow, and the other hybrids' 5 to 16% too wide. Oxides' gaps may be further off.", "relaxation_energies": "Missed. 20 were too large by 0.17 eV on average (53% of the measured mean), as an offset and not a factor, and the other hybrids' were larger still. In GaN about 0.07 eV of that comes from how the measured ones are defined. Changes within a host were good to 28%, and those over 0.1 eV had the right sign in 96% of pairs. Ten phonon energies were 37% too low, largely as they leave out the ions beyond the cell.", "light": "Missed. All 16 energies were too low, by 0.45 eV on average (17%; DD-r²SCAN's missed by 12% and HISS's by 11%) and by up to 1.3 in ZnO, though changes over 0.2 eV within a host all had the right sign. Ten widths in GaN were within 11% on average, but their order was unreliable.", "cross_sections": "Missed badly. 30 of 44 got a value. The 16 that release under three times their relaxation energy were off by a median factor of 10, and by up to 10⁵. The other 14 were off by a median factor of about 6,000, and by up to 10¹⁰ or more, nearly all too low, as were all 7 at attractive centres.", "barriers": "Missed. The cross-sections' own had a value for only 11, which missed by 0.02 eV on average, or as much as their size. Of the 16 classical barriers on the curves, 8 were under 0.1 eV, and the rest were 0.12 to 2.3 eV. So a high barrier or a small cross-section here doesn't show that the real capture is slow."}, "known_error": "A random sample, of 69 levels of 25 defects, was repeated in HSE06 in a cell about twice as large, at one k-point. In gaps over 2 eV the levels moved by 0.3% of the gap on average, the relaxation energies by 1.5% of their mean and the barriers by 5% of theirs. In narrower gaps those were 1.3%, 7% and 27%, the last mostly in a few cases. Cross-sections typically moved under twofold, but at worst by over 10⁵ (in Ge). By the later, fuller set of those repeats, about one in nine distances between the minima, and one in seven Huang–Rhys factors, moved by 10% or more. Searching 26 crossings in all coordinates changed their barriers by about 20% of their mean, and lowered 5 by over 0.1 eV. In a small cell, VASP's HSE06 repeated 172 sums of the two relaxation energies to 0.3% of their mean in the wider gaps, and to 0.5% in the narrower. In one more it ended in another electronic state, and was 55% higher. A barrier that rests on an extended curve is rough. Searching 61 defects again, with three times the random moves, found a lower state at 7 of their 183 stable charges (4%).", "definitions": "Q is the mass-weighted distance along the straight line from the higher charge's minimum (x = 0) to the lower's (x = 1). A charge's relaxation energy is its energy at the other's structure above its own minimum. Its phonon energy is from the cell's curvature along Q about that minimum, and its Huang–Rhys factor counts the phonons in its relaxation. A barrier on the curves is the least classical energy at which the two states meet, with the carrier at its band's edge. Tunnelling or a crossing off the line can make a real activation energy far lower, and a repulsive centre's field adds to it. Marcus's is (released − λ)²/4λ, for the mean relaxation energy λ, where the two are within twofold. A capture is inverted if it releases more than the final charge's relaxation energy. Light's energies are vertical ones, between the level and that band's edge. They're given where they lie in the gap and both charges keep the carrier on the defect, and don't show that it glows. A width is at half height, for a Gaussian. It takes one vibration along the line for all those in the cell, and so is narrower than they would give wherever soft and stiff ones both take part. A cross-section is for direct capture by many phonons alone, into one final structure, and is the coefficient over √(3kT/m), with the density-of-states mass. It leaves out capture through excited or hydrogen-like states, other vibrations, Auger capture and light, so a real one can be far larger. The carrier is taken to be in its band, though many oxides trap holes by themselves. A host's atom between the sites, with an empty site beside it, has sometimes just swung aside by about 1 Å, with its bonds whole. A small v is a vacancy.", "notes_with_values_in_HSE06_unless_they_name_another_method": ["In this host HSE06 traps a hole with no defect, about 0.11 eV from its band's edge. So a defect binds one only by as much as its level is deeper than that.", "Some of these results are doubtful; see the notes after them."], "band_gap_eV": {"HSE06": 5.72, "DD-r²SCAN": 6.58, "HISS": 6.58, "r²SCAN": 4.59}, "level_above_valence_band_eV": {"HSE06": 1.7, "DD-r²SCAN": 2.13, "HISS": 2.16, "r²SCAN": 1.02}, "distance_between_the_minima_u½Å": {"HSE06": 2.74, "DD-r²SCAN": 2.84, "HISS": 2.83, "r²SCAN": 2.59}, "longest_move_of_an_atom_Å": {"HSE06": 0.28, "DD-r²SCAN": 0.29, "HISS": 0.3, "r²SCAN": 0.25}, "part_of_each_relaxation_energy_from_ions_beyond_the_cell_eV": 0.28, "states": [{"charge": 1, "net_spin_μB": 1, "structure_in_HSE06": "One S lies between the sites, with 2 O at 1.65 to 2.04 Å, 3 Hf at 2.49 to 3.31 Å and 1 Sr at 2.74 Å. One Sr lies on a 7-fold site of Hf, with 6 O at 2.24 to 2.51 Å and 1 S at 2.74 Å. A 3-fold site of O is empty, 1.57 Å from the S and 2.19 Å from the Sr. Those two atoms are 2.74 Å apart.", "relaxation_energy_eV": {"HSE06": 1.05, "DD-r²SCAN": 1.09, "HISS": 1.15, "r²SCAN": 0.91}, "phonon_energy_meV": {"HSE06": 31, "DD-r²SCAN": 31, "HISS": 32, "r²SCAN": 30}, "Huang_Rhys_factor": {"HSE06": 28.0, "DD-r²SCAN": 29.0, "HISS": 30.0, "r²SCAN": 24.0}}, {"charge": 0, "net_spin_μB": 0, "structure_in_HSE06": "One S lies between the sites, with 1 O at 1.68 Å, 3 Hf at 2.44 to 3.31 Å and 1 Sr at 2.66 Å. One Sr lies on a 7-fold site of Hf, with 6 O at 2.24 to 2.53 Å and 1 S at 2.66 Å. Those two atoms are 2.66 Å apart.", "relaxation_energy_eV": {"HSE06": 1.27, "DD-r²SCAN": 1.36, "HISS": 1.42, "r²SCAN": 1.12}, "phonon_energy_meV": {"HSE06": 32, "DD-r²SCAN": 32, "HISS": 33, "r²SCAN": 31}, "Huang_Rhys_factor": {"HSE06": 34.0, "DD-r²SCAN": 37.0, "HISS": 38.0, "r²SCAN": 30.0}}], "electron_capture": {"reaction": "S_O–Sr_Hf(+1) + e⁻ → S_O–Sr_Hf(0)", "centre": "attractive", "energy_released_eV": {"HSE06": 4.02, "DD-r²SCAN": 4.45, "HISS": 4.41, "r²SCAN": 3.56}, "Marcus's_barrier_eV": {"HSE06": 1.78, "DD-r²SCAN": 2.12, "HISS": 1.91, "r²SCAN": 1.6}, "emitted_light_eV": {"HSE06": 2.76, "DD-r²SCAN": 3.1, "HISS": 3.0, "r²SCAN": 2.44}, "its_width_at_0_K_eV": {"HSE06": 0.58, "DD-r²SCAN": 0.6, "HISS": 0.62, "r²SCAN": 0.55}, "absorbed_light_that_frees_the_carrier_eV": {"HSE06": 5.07, "DD-r²SCAN": 5.55, "HISS": 5.56, "r²SCAN": 4.47}, "doubts_on_the_cross_section": "In HSE06 the capture releases over three times its relaxation energy, where one vibration gives far too little, and other routes usually take over. An attractive centre often captures much faster through its hydrogen-like states.", "direct_multiphonon_cross_section_at_300_K_cm²": {"HSE06": "under 1e-24", "DD-r²SCAN": "under 1e-24", "HISS": "under 1e-24", "r²SCAN": 1.2e-24}, "in_HSE06": {"coupling_eV_per_u½Å": 0.03, "coupling_taken_at": "S_O–Sr_Hf(0)", "Sommerfeld_factor_at_300_K": 10.0}}, "hole_capture": {"reaction": "S_O–Sr_Hf(0) + h⁺ → S_O–Sr_Hf(+1)", "centre": "neutral", "energy_released_eV": {"HSE06": 1.7, "DD-r²SCAN": 2.13, "HISS": 2.16, "r²SCAN": 1.02}, "barrier_rests_on_an_extended_curve_in": "DD-r²SCAN and r²SCAN", "barrier_on_the_curves_eV": {"r²SCAN": 0.0}, "Marcus's_barrier_eV": {"HSE06": 0.06, "DD-r²SCAN": 0.17, "HISS": 0.15, "r²SCAN": 0.0}, "emitted_light_eV": {"HSE06": 0.65, "DD-r²SCAN": 1.03, "HISS": 1.01, "r²SCAN": 0.11}, "its_width_at_0_K_eV": {"HSE06": 0.48, "DD-r²SCAN": 0.48, "HISS": 0.5}, "absorbed_light_that_frees_the_carrier_eV": {"HSE06": 2.96, "DD-r²SCAN": 3.48, "HISS": 3.58, "r²SCAN": 2.14}, "doubts_on_the_cross_section": "With the coupling at S_O–Sr_Hf(0) instead, HSE06 gives 4.1e-19 cm².", "direct_multiphonon_cross_section_at_300_K_cm²": {"HSE06": 5.1e-17, "DD-r²SCAN": 7.6e-19, "HISS": 1.3e-18, "r²SCAN": 9.7e-16}, "its_range_among_the_hybrids_in_decades": 1.8, "in_HSE06": {"coupling_eV_per_u½Å": 0.006, "coupling_taken_at": "S_O–Sr_Hf(+1)", "Sommerfeld_factor_at_300_K": 1.0, "coefficient_at_300_K_cm³_per_s": 3.4e-10, "cross_section_cm²": {"150 K": 3.8e-17, "450 K": 7.5e-17}, "its_activation_energy_near_300_K_eV": 0.02}}, "agreement_between_methods": {"the_level_lies": {"in the gap's lower half": "HSE06, DD-r²SCAN, HISS and r²SCAN"}, "the_lower_barrier_on_the_curves_is": {"the hole's": "HSE06, DD-r²SCAN, HISS and r²SCAN"}, "the_electron's_capture_is": {"inverted": "HSE06, DD-r²SCAN, HISS and r²SCAN"}, "the_hole's_capture_is": {"inverted": "HSE06, DD-r²SCAN, HISS and r²SCAN"}, "range_of_λ_among_the_hybrids_as_percent_of_its_mean": 10}, "atoms_in_HSE06": {"orbital_that_takes_the_carrier": "By Löwdin's projections at x = 0.5 and one k-point, which can make like atoms differ, it has 47% on S1 (mostly p), 17% on O2 (mostly p), 11% on O1 (mostly p) and 5% on O9 (mostly p), and 2% on the half of the atoms that is furthest from the defect.", "bonds_and_near_distances_that_change_most_Å_from_+1_to_0": ["O2–S1 2.036 → 2.418", "Hf6–S1 3.404 → 3.308", "O2–Hf5 2.152 → 2.064", "S1–Sr1 2.738 → 2.660", "Hf5–S1 3.372 → 3.446", "Hf4–S1 3.311 → 3.373"], "columns": "atom | place at x = 0, in Å from the defect's middle | move to x = 1, in Å | moments at x = 0 and 1, in μB | Bader charges likewise", "nearest_atoms": ["S1 | 0.34 1.00 0.75 | -0.01 -0.12 0.00 | 0.43 0.00 | 0.35 -0.10", "Sr1 | -0.76 -1.37 -0.07 | -0.01 -0.02 -0.01 | 0.03 0.00 | 1.57 1.56", "O1 | 0.28 -0.23 1.85 | -0.07 -0.13 0.03 | 0.13 0.00 | -1.27 -1.27", "O2 | 0.95 2.89 0.29 | 0.12 0.22 -0.12 | 0.21 0.00 | -1.21 -1.33", "O3 | -1.58 -2.81 -1.58 | -0.01 -0.02 -0.01 | 0.00 0.00 | -1.39 -1.40", "O4 | 1.31 -2.18 0.32 | 0.00 -0.01 -0.01 | 0.00 0.00 | -1.36 -1.36", "Hf1 | -0.39 1.09 -2.71 | 0.00 -0.01 0.02 | 0.01 0.00 | 2.73 2.73", "O5 | -1.99 -2.83 1.28 | -0.01 -0.02 0.01 | 0.00 0.00 | -1.39 -1.39", "Hf2 | 2.48 1.47 -0.43 | -0.08 0.03 0.05 | 0.02 0.00 | 2.67 2.67", "O6 | -1.83 0.00 -1.71 | -0.03 -0.01 -0.01 | 0.01 0.00 | -1.41 -1.41", "O7 | 1.41 2.00 -2.16 | 0.00 -0.02 -0.03 | 0.01 0.00 | -1.38 -1.38", "O8 | -2.41 0.06 1.16 | -0.03 0.00 -0.01 | 0.00 0.00 | -1.40 -1.40", "O9 | 0.46 2.21 2.99 | -0.01 0.04 0.05 | 0.05 0.00 | -1.33 -1.35", "Hf3 | -1.32 1.11 2.71 | 0.05 0.00 -0.03 | 0.01 0.00 | 2.73 2.72", "Hf4 | 1.71 3.63 2.23 | -0.02 -0.01 -0.04 | 0.01 0.00 | 2.77 2.77", "Hf5 | -0.82 4.09 0.03 | 0.07 -0.01 -0.02 | 0.01 0.00 | 2.77 2.77", "Hf6 | 1.90 -1.66 2.20 | -0.02 0.00 0.00 | 0.01 0.00 | 2.75 2.75"]}, "curves_in_HSE06": {"columns": "x | Q in u½Å | the cell's energy in eV above its own minimum, of S_O–Sr_Hf(+1) | of S_O–Sr_Hf(0). Brackets mark a point that the curve leaves out, as one charge's electrons are changing their state there or before it, and a dash one that wasn't obtained.", "points": ["-1.45 | -3.97 | 2.693 | 6.482", "-1.14 | -3.12 | 1.459 | 4.772", "-0.79 | -2.17 | 0.634 | 3.280", "-0.41 | -1.13 | 0.158 | 2.003", "0.00 | 0.00 | 0.000 | 0.983", "0.25 | 0.68 | 0.052 | 0.544", "0.50 | 1.37 | 0.203 | 0.238", "0.75 | 2.05 | 0.442 | 0.058", "1.00 | 2.74 | 0.762 | 0.000", "1.39 | 3.79 | 1.394 | 0.132", "1.83 | 4.99 | (2.255) | 0.588", "2.29 | 6.26 | – | 1.390", "2.78 | 7.60 | – | 2.593"]}, "host_crystal": {"primitive_cell_Å": ["5.1136 0.0000 -0.0068", "0.0000 5.1816 0.0000", "-0.8647 0.0000 5.2237"], "supercell_matrix": [[-1, 2, -1], [1, 2, 1], [2, -1, -1]], "nearest_image_Å": 12.4, "means_over_directions_in_r²SCAN": {"optical_permittivity": 4.55, "static_permittivity": 17.6, "mean_longitudinal_optical_phonon_meV": 83}, "masses_of_one_band_and_valley_in_HSE06": {"electron": {"density_of_states": 1.6, "harmonic_mean": 1.3}, "hole": {"density_of_states": 3.1, "harmonic_mean": 2.7}}}, "notes_on_the_results": {"notes_with_values_in_HSE06_unless_they_name_another_method": ["In S_O–Sr_Hf(+1), S has left its site.", "S_O–Sr_Hf(+1) is never the lowest charge (a negative U), by at least 0.47 eV: +2 and 0 are equal at 2.11 eV from the valence band's edge.", "This S_O–Sr_Hf(0) lies 0.06 eV above the lowest that was found at that charge. The level between the two charges' lowest states is at 1.64 eV from the valence band's edge.", "In S_O–Sr_Hf(0), S has left its site."]}, "run_times": ["HSE06 relaxation and search for lower electronic states in our DFT code, 3 runs (144 atoms): 29 to 58 s each on one H100.", "HSE06 in our DFT code: both charges' relaxations, the points of both curves, and the searches for lower electronic states (144 atoms): 258 s on one H100.", "HSE06 relaxation of the perfect supercell, and band edges in the primitive cell, in our DFT code (144 atoms): 19 s on one H200.", "HSE06 electron–phonon couplings with the band edges in our DFT code (144 atoms): 157 s on one H100.", "DD-r²SCAN in our DFT code: both charges' relaxations, the points of both curves, and the searches for lower electronic states (144 atoms): 338 s on one H100.", "DD-r²SCAN relaxation of the perfect supercell, and band edges in the primitive cell, in our DFT code (144 atoms): 17 s on one H200.", "HISS in our DFT code: both charges' relaxations, the points of both curves, and the searches for lower electronic states (144 atoms): 327 s on one H100.", "HISS relaxation of the perfect supercell, and band edges in the primitive cell, in our DFT code (144 atoms): 49 s on one H200.", "r²SCAN in our DFT code: both charges' relaxations, the points of both curves, and the searches for lower electronic states (144 atoms): 1,289 s on 32 vCPUs (AMD EPYC 9755).", "r²SCAN relaxation of the perfect supercell, and band edges in the primitive cell, in our DFT code (144 atoms): 20 s on 32 vCPUs (AMD EPYC)."]}